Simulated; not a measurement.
{"formula": "PdAu2Bi4", "space_group": "R-3m", "property": "plasma frequency and Fermi velocity", "method": {"name": "r²SCAN+rVV10", "program": "The DFT code and BoltzTraP2 26.3.1", "known_error": "In our tests on 28 metals, its plasma frequencies missed the measured ones by 13% in the median and were mostly too high, most of all in the magnets Fe and FeSn, at 1.7 and 2.6 times the measured."}, "notes": ["BoltzTraP2 interpolated the bands from 2317 irreducible k-points. The sums over the Fermi surface are at 300 K, without spin–orbit coupling. The plasma frequency is Drude's, unscreened. All electrons are taken to have one mean free path λ, which isn't calculated. Correlations that make electrons heavier are left out."], "values": {"plasma_frequency_eV": 6.15, "rms_fermi_velocity_1e5_m_per_s": 9.3, "resistivity_times_mean_free_path_1e-16_ohm_m2": 13.0, "lowest_plasma_frequency_eV": 5.93, "highest_plasma_frequency_eV": 6.57, "resistivity_times_mean_free_path_along_best_axis_1e-16_ohm_m2": 11.3, "resistivity_times_mean_free_path_along_worst_axis_1e-16_ohm_m2": 14.1}, "structure": {"cell": {"a": 4.615, "c": 29.21}, "sites": [["Pd", "3a", 0, 0, 0], ["Au", "6c", 0, 0, 0.0945], ["Bi", "6c", 0, 0, 0.2019], ["Bi", "6c", 0, 0, 0.3748]], "relaxed_in": "r²SCAN+rVV10", "starting_structure": "a calculated one from the Alexandria database"}, "ground_state": {"method": "r²SCAN+rVV10", "program": "dft", "energy_above_hull_meV_per_atom": 51, "magnetic_order": "none"}, "notes_on_the_results": {"notes": ["The plasma frequency is 5.93 eV in the ab plane and 6.57 along c, with a root mean square of 6.15. On their own k-mesh, these sums have 0.43 states per eV and atom at the Fermi level.", "The resistivity times λ is 14.1 × 10⁻¹⁶ Ω m² in the ab plane and 11.3 along c, with a harmonic mean of 13.0.", "The remaining notes are on the crystal's structure and ground state.", "Another structure of this formula, one from Alexandria in space group C2/m, lies 37 meV per atom below the crystal."]}, "run_times": {"this_property": ["r²SCAN+rVV10 single point with band energies (7 atoms, 338 k-points, bands at 50 k-points): 25 s on 4 vCPUs (Intel Xeon).", "r²SCAN+rVV10 single point with band energies, 9 runs (7 atoms, 338 k-points): from 6 s (bands at 144 k-points) to 55 s (bands at 1,158 k-points) on 16 vCPUs (Intel Xeon), summing to 3.9 min.", "BoltzTraP2, band interpolation and Boltzmann transport, 5 runs (7 atoms, 7 bands): from 13 s (50 irreducible k-points) to 42 s (2,317 irreducible k-points) on 4 vCPUs (Intel Xeon), summing to 1.7 min.", "Together these used 71 vCPU-minutes."]}}